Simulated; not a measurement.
{"formula": "Ba5In3Ga2Sn", "space_group": "P-6m2", "property": "optical response and colour of a metal", "method": {"name": "r²SCAN", "program": "dft", "known_error": "In our tests on 21 metals, its reflectance near 633 nm missed the measured one by 4 percentage points in the median, but by 19 to 28 in copper, TiN and AuAl₂, and in an earlier test by 38 in VN."}, "notes": ["The spectrum is that of independent particles, without local fields or spin–orbit coupling. The free electrons' damping isn't calculated, but taken as 0.1 eV. The transitions between bands are smeared by 0.1 eV, and their lifetimes, which would smooth peaks and dips, are left out.", "A reflectance is a flat surface's at normal incidence, and the colour is that of its mirror reflection in daylight. They and ε are means over polarisations. The film is free-standing and has that mean ε, and the sunlight is AM1.5G. The sphere is far smaller than the wavelength, and a value for a range is a mean over photon energy. The dip is the lowest clear local minimum from 390 to 750 nm, and its place is only rough.", "The lowest plasmon is taken as the first energy at which ε₁ rises through zero with an ε₂ under 2, or under 5 if that zero is sharp. The strongest peak of energy loss can lie far higher. Over 8 eV ε₁ often grazes zero, so the plasmon can be many eV wide, and another zero could have counted. Its energy hasn't been tested against measurement."], "structure": {"cell": {"a": 6.219, "c": 11.279}, "sites": [["Ba", "1a", 0, 0, 0], ["Ba", "2h", "1/3", "2/3", 0.3221], ["Ba", "2i", "2/3", "1/3", 0.2008], ["In", "3k", 0.8285, 0.1715, 0.5], ["Ga", "2g", 0, 0, 0.3075], ["Sn", "1c", "1/3", "2/3", 0]], "relaxed_in": "r²SCAN", "starting_structure": "a calculated one from the Open Quantum Materials Database"}, "values": {"unscreened_plasma_energy_of_free_electrons_eV": 1.92, "least_unscreened_plasma_energy_over_polarisations_eV": 1.34, "polarisation_of_plasmon_and_onset": "across c", "lowest_plasmon_eV": 9.89, "interband_onset_eV": null, "reflectance_percent": {"450 nm": 49, "550 nm": 52, "633 nm": 54, "650 nm": 55}, "permittivity_at_633_nm": {"ε1": 0.51, "ε2": 22}, "dip_in_reflectance": {"wavelength_nm": 500, "reflectance_percent": 48}, "interband_ε2": {"0.5 eV": 22, "0.75 eV": 16, "1 eV": 27, "1.25 eV": 30, "1.5 eV": 21, "2 eV": 20, "3 eV": 15, "5 eV": 4.5}, "colour_CIELAB": {"L*": 77, "a*": 2, "b*": 2, "C*": 3}, "sunlight_absorbed_by_an_opaque_piece_percent": 48, "daylight_through_a_10_nm_film_percent": 26, "width_of_hyperbolic_range_eV": 0.0, "absorption_of_a_small_sphere_in_water_um2_per_um3": {"400 to 700 nm": 16, "700 to 1350 nm": 4.5}, "mean_interband_ε2_from_800_to_2500_nm": 23}, "ground_state": {"method": "r²SCAN", "program": "dft", "energy_above_hull_meV_per_atom": 35, "magnetic_order": "none"}, "notes_on_the_results": {"notes": ["The free electrons' plasma energy is 1.92 eV (2.2 across c and 1.3 along c). The plasmon is given for light polarised across c, where the crystal conducts best. That polarisation's ε₁ first rises through zero at 0.34 eV, but with an ε₂ of 35 that is too damped to count as a plasmon. The lowest zero that is sharp, or has little loss, is the plasmon at 9.89 eV.", "Up to 8 eV, the mean ε₂ of the transitions between bands has local peaks of 22 at 0.4 eV and 29 at 1.2 eV. For light polarised across c, the ε₂ of the transitions between bands is already over 1 at 0.3 eV, the lowest energy that is looked at, so no onset is given. A clear window, in which it stays under 1 just above the plasmon, is looked for only where the plasmon lies under 5 eV.", "At 633 nm, depending on the polarisation, it reflects 55% across c and 53% along c, a contrast of 2 points.", "The absorption of a small sphere of it in water has no strong, clear peak between 0.5 and 5 eV, but rises to 125 μm² per μm³ by 5 eV. The sphere's plasmon needs ε₁ near −3.5 and a small ε₂.", "From 1.97 eV to 2.80 eV, ε₁ is negative for one polarisation and positive for another. But to count as hyperbolic it has to be larger in size than ε₂ in both, and no such range is 0.05 eV wide. Within that stretch it comes nearest at 2.36 eV, where ε is −2.3 + 16i across c and 2.5 + 14i along c."]}, "run_times": {"this_property": ["r²SCAN single point with independent-particle optics (11 atoms, 196 k-points, 191 bands, k·p interpolation between the k-points): 2.4 min on 4 vCPUs (AMD EPYC)."]}}